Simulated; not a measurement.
{"reaction": "Ru(C2H4)(CO)4 → Ru(CO)4 + C2H4", "what": "Loss of C2H4 from tetracarbonyl(ethylene)ruthenium as a neutral molecule, in the gas", "ligands": {"C2H4": "ethylene", "CO": "carbonyl"}, "about": "Each species is calculated as one uncharged molecule in vacuum, in its lowest form found, whatever its form in a real solid, liquid or vapour. Molecules are chosen to fill series, and some have never been made.", "series": ["Loss of L from Ru(CO)4L as a neutral molecule, in the gas"], "method": {"program": "The DFT code, in Gaussian basis sets, with all electrons and scalar relativity (X2C).", "structures": "Shapes, conformers and spins were searched with the learned potential OrbMol-v2. The lowest few of each spin were then relaxed in PBE0-D3(BJ), which also gave the harmonic vibrations. That used x2c-TZVPPall on C and H, and the energies' basis on other atoms.", "energies": "Single points on those structures, each with a search for lower electronic states, in x2c-TZVPPall (quadruple zeta from K on) with added diffuse functions, and with no counterpoise correction. Open shells are unrestricted, and so is a singlet where that lowers it. Each species has the spin that is lowest in ωB97M-V, which is the main method. ωB97M(2) is a double hybrid. Its second-order term can fail badly for a partly filled d shell, above all in the first row.", "CCSD(T)": "On restricted Hartree–Fock orbitals, in x2c-TZVPPall, plus MP2's change on going to x2c-QZVPPall with added diffuse functions. Hf to Hg instead have cc-pwCVTZ-PP and cc-pwCVQZ-PP, with core potentials. The valence is correlated, with any shells just under it, and the rest is frozen. It isn't extrapolated to a complete basis.", "thermal_terms": "An ideal gas at 1 bar, of rigid rotors with PBE0-D3(BJ)'s unscaled harmonic vibrations. The entropy of modes under about 100 cm⁻¹ is damped by Grimme's formula. Only one conformer counts, so entropies and free energies of floppy molecules are rough. All the methods share these terms, and the spin–orbit shift.", "charges_and_bond_orders": "Intrinsic charges and spin populations come from the DFT code's own form of intrinsic atomic orbitals, and bond orders are Wiberg–Mayer indices in similar orbitals.", "spin_orbit_coupling": "Its shift is that of self-consistent two-component PBE0, in a triple-zeta basis with spin–orbit core potentials on heavy atoms. A light degenerate radical has its first-order lowering instead, and a free F, Cl or Br atom has its hydride's shift plus that lowering (an atom's from the DFT code's built-in PBE atom)."}, "check_against_measurements": "On 25 measured binding enthalpies of neutral ligands (mostly CO on transition metals, and amines and ethers on group 13), ωB97M-V is off by a mean of 13 kJ/mol (12%), and misses the marks that were set beforehand. Its changes between like molecules are 52% off, and 23 of the 27 clear ones have the right sign. The other methods' mean errors are PBE0-D3(BJ) 14% (a miss), r²SCAN-D4 17% (a miss), ωB97M(2) 27% (a miss), CCSD(T) 9.9% on 18. CCSD(T)'s leaves out 2 cases with a free Cu atom or opposed spins, withheld by a rule made after this check showed that such values can be far off.", "check_of_the_search": "Of 139 random reactions that were searched again, with 2.5 times the effort and other random starts, 0 of 263 species and 2 of 32 saddles came out over 4 kJ/mol lower. The largest fall in a barrier was 41 kJ/mol (13%). The reaction enthalpies moved by a mean of 0.1 kJ/mol (0.04%). That leaves out 1 whose repeat hadn't ended.", "products_less_reactants": {"enthalpy_at_298_K_kJ_per_mol": {"ωB97M-V": 124.4, "PBE0-D3(BJ)": 123.4, "r²SCAN-D4": 123.7, "ωB97M(2)": 137.5, "CCSD(T)": 124.9}, "agreement": "The 5 values agree on its sign. They span 14 kJ/mol, or 11% of ωB97M-V's.", "its_parts_kJ_per_mol": {"ωB97M-V electronic energy": 131.4, "spin–orbit shift": 0.0, "PBE0-D3(BJ) zero-point energy": -10.4, "heating to 298 K": 3.3}, "PBE0-D3(BJ)_entropy_at_298_K_J_per_mol_K": 172, "ωB97M-V_Gibbs_energy_at_1_bar_kJ_per_mol": {"298 K": 73, "500 K": 38, "700 K": 4}, "D3(BJ)_dispersion's_part_of_PBE0's_value_kJ_per_mol": 13.3}, "the_broken_bond_in_PBE0-D3(BJ)": {"ligand": "C2H4", "binds": "by 2 of its 2 possible donor atoms", "distances_Å": {"Ru–C": [2.217, 2.217]}, "sum_of_those_bonds'_orders": 0.85, "ligand's_intrinsic_charge_e": -0.27, "ligand's_Bader_charge_e": -0.18, "electronic_energy_to_part_the_unrelaxed_fragments_kJ_per_mol": 238, "their_relaxation_afterwards_kJ_per_mol": {"the rest": -53, "the ligand": -55}}, "ceilings_on_the_rate": {"method": "A rough ceiling, as no path was searched: the equilibrium constant, times the rate at which the two products would rejoin if every collision of hard spheres 5 Å across did so, and at most kT/h. A barrier to rejoining, a change of spin or the need to line up makes the real rate lower, perhaps by powers of ten. It's the forward rate alone, in the high-pressure limit, so a small molecule at a reactor's pressure can be far slower, and a surface far faster. The rates aren't checked against measurements, and an error of 10 kJ/mol changes one 8-fold at 300 °C. The methods share their entropies, whose error can be tenfold too, and isn't in the spread.", "200 °C": {"log10_of_the_rate_per_s": {"ωB97M-V": 5.2, "PBE0-D3(BJ)": 5.3, "r²SCAN-D4": 5.2, "ωB97M(2)": 3.7, "CCSD(T)": 5.1}, "spread_across_methods_in_powers_of_ten": 1.6, "in_ωB97M-V": {"set_by": "the products' parting", "ΔH_kJ_per_mol": 123, "log10_of_the_prefactor_of_exp(−ΔH/RT)_per_s": 18.7}}, "300 °C": {"log10_of_the_rate_per_s": {"ωB97M-V": 7.5, "PBE0-D3(BJ)": 7.6, "r²SCAN-D4": 7.6, "ωB97M(2)": 6.3, "CCSD(T)": 7.5}, "spread_across_methods_in_powers_of_ten": 1.3, "in_ωB97M-V": {"set_by": "the products' parting", "ΔH_kJ_per_mol": 121, "log10_of_the_prefactor_of_exp(−ΔH/RT)_per_s": 18.6}}, "400 °C": {"log10_of_the_rate_per_s": {"ωB97M-V": 9.1, "PBE0-D3(BJ)": 9.2, "r²SCAN-D4": 9.2, "ωB97M(2)": 8.1, "CCSD(T)": 9.1}, "spread_across_methods_in_powers_of_ten": 1.1, "in_ωB97M-V": {"set_by": "the products' parting", "ΔH_kJ_per_mol": 120, "log10_of_the_prefactor_of_exp(−ΔH/RT)_per_s": 18.4}}}, "species": [{"species": "Ru(C2H4)(CO)4", "name": "tetracarbonyl(ethylene)ruthenium", "formula": "C6H4O4Ru", "spin": "singlet", "spins_tried": ["singlet", "triplet"], "starts_relaxed": {"by the learned potential": 30, "by DFT, until clearly higher": 2}, "in_PBE0-D3(BJ)": {"bonds_to_the_centre": [{"ligand": "C2H4", "count": 1, "binds": "by 2 of its 2 possible donor atoms", "distances_Å": {"Ru–C": [2.217, 2.217]}, "sum_of_those_bonds'_orders": 0.85, "ligand's_intrinsic_charge_e": -0.27}, {"ligand": "CO", "count": 4, "distances_Å": {"Ru–C": 1.93}, "bond_order": 0.81, "relaxed_force_constant_N_per_m": 252, "ligand's_intrinsic_charge_e": -0.11}], "angles_degrees": {"C–Ru–C": [92, 109, 174], "C–Ru–C2H4": [87, 125]}, "centre's_charge_e": {"intrinsic": 0.57, "Bader": 0.75}, "dipole_moment_D": 1.25, "highest_filled_level_eV": -6.77, "orbital_gap_eV": 5.33, "zero_point_energy_kJ_per_mol": 230.8, "entropy_at_298_K_J_per_mol_K": 456, "strongest_harmonic_infrared_bands_[cm⁻¹,km/mol]": [[618, 101], [633, 103], [2099, 1181], [2122, 1950], [2200, 111]], "atoms_Å": "Ru 0.000 0.000 0.000; C -0.135 -0.150 -2.208; C 1.215 0.078 -1.853; H -0.724 0.653 -2.631; H -0.449 -1.137 -2.525; H 1.654 1.056 -2.004; H 1.929 -0.734 -1.900; C -1.790 -0.236 0.681; O -2.846 -0.375 1.083; C 0.322 -1.906 0.007; O 0.522 -3.022 -0.030; C -0.265 1.903 -0.217; O -0.408 3.016 -0.385; C 1.214 0.274 1.475; O 1.929 0.435 2.346"}}, {"species": "Ru(CO)4", "name": "tetracarbonylruthenium", "formula": "C4O4Ru", "spin": "singlet", "spins_tried": ["singlet", "triplet"], "starts_relaxed": {"by the learned potential": 22, "by DFT, until clearly higher": 2}, "in_PBE0-D3(BJ)": {"bonds_to_the_centre": [{"ligand": "CO", "count": 2, "distances_Å": {"Ru–C": 1.939}, "bond_order": 0.83, "relaxed_force_constant_N_per_m": 220, "ligand's_intrinsic_charge_e": -0.02}, {"ligand": "CO", "count": 2, "distances_Å": {"Ru–C": 1.909}, "bond_order": 0.94, "relaxed_force_constant_N_per_m": 242, "ligand's_intrinsic_charge_e": -0.09}], "angles_degrees": {"C–Ru–C": [92, 141, 168]}, "centre's_charge_e": {"intrinsic": 0.21, "Bader": 0.61}, "dipole_moment_D": 0.98, "highest_filled_level_eV": -6.85, "orbital_gap_eV": 3.72, "zero_point_energy_kJ_per_mol": 86.2, "entropy_at_298_K_J_per_mol_K": 409, "strongest_harmonic_infrared_bands_[cm⁻¹,km/mol]": [[395, 57], [592, 73], [613, 57], [2081, 1860], [2114, 2172]], "atoms_Å": "Ru 0.000 0.000 0.000; C -1.089 0.712 1.438; O -1.777 1.059 2.270; C 1.419 -0.431 1.202; O 2.346 -0.505 1.862; C -0.561 1.379 -1.195; O -0.722 2.298 -1.850; C 0.827 -1.002 -1.440; O 1.247 -1.646 -2.273"}}, {"species": "C2H4", "name": "ethylene", "formula": "C2H4", "smiles": "C=C", "spin": "singlet"}], "run_times": ["search over shapes, conformers and spins, with the learned potential OrbMol-v2, 3 runs (6 to 15 atoms): 14 to 124 s each on 4 vCPUs (AMD EPYC).", "PBE0-D3(BJ) relaxations and vibrations, in the DFT code (15 atoms): 495 s on 8 vCPUs (AMD EPYC).", "single points in four functionals, with PBE0's charges and bond orders, in the DFT code (15 atoms): 156 s on 8 vCPUs (AMD EPYC).", "PBE0-D3(BJ) relaxations and vibrations, in the DFT code, 2 runs (6 to 9 atoms): 10 to 430 s each on 4 vCPUs (AMD EPYC).", "single points in four functionals, with PBE0's charges and bond orders, in the DFT code, 3 runs (6 to 9 atoms): 17 to 379 s each on 4 vCPUs (AMD EPYC, Intel Xeon).", "PBE0-D3(BJ) relaxation along soft imaginary modes, and vibrations, in the DFT code (9 atoms): 1,158 s on 4 vCPUs (Intel Xeon).", "PBE0 single points without and with spin–orbit coupling, in the DFT code (15 atoms): 15 s on 8 vCPUs (AMD EPYC).", "CCSD(T) in a triple-zeta basis, and MP2 in a quadruple-zeta one, in the DFT code, 2 runs (9 to 15 atoms): 117 to 775 s each on 16 vCPUs (AMD EPYC).", "PBE0 single points without and with spin–orbit coupling, in the DFT code, 2 runs (6 to 9 atoms): 3 to 28 s each on 4 vCPUs (AMD EPYC, Intel Xeon).", "CCSD(T) in a triple-zeta basis, and MP2 in a quadruple-zeta one, in the DFT code (6 atoms): 5 s on 4 vCPUs (AMD EPYC).", "PBE0-D3(BJ) single points of the two unrelaxed fragments, in the DFT code (9 atoms): 43 s on 4 vCPUs (AMD EPYC)."]}